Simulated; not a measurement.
{"material": "HfNi", "space_group": "Cmcm (63)", "method": "Plane-wave PAW DFT in our DFT code, on a perfect, fully ordered crystal, which may really be disordered, or stable only at another pressure or temperature. The main method, r²SCAN, relaxed it at 0 K within its space group, and searched its primitive cell for a lower electronic or magnetic state. Its Fermi surface is in r²SCAN, PBEsol, LAK (the meta-GGA of Lebeda, Aschebrock and Kümmel), HSE06 and r²SCAN with spin–orbit coupling, all from that structure and any moments, with no further search. Spin–orbit coupling is left out unless it's named. The interpolated bands were cut into sheets at a row of energies, for a thermal mean at 295 K, and Chambers's formula was summed over the electrons' semiclassical orbits on them, without magnetic breakdown. Except in any section on phonons, the scattering isn't calculated. Every state is assumed to have either the same mean free path λ or the same relaxation time, whose size then cancels from the weak-field Hall coefficient.", "definitions": "The Hall tensor R is that of E = (R B) × J, and is negative for electrons. Its mean is a third of its trace. The Hall density is 1/|eR|, from that mean, and counts the carriers only for a single round pocket. ρλ is the resistivity times an equal path, and its mean is that of the mean conductivity. The Hall mobility is the size of the mean R over the mean resistivity, so in an anisotropic metal it mixes directions. It's left out where the anisotropy is extreme, or puts it above the mobility for every choice of axes. The ballistic conductance is per area of the named plane. x lies along a, y in the plane of a and b, and z at right angles to both.", "tests": "Our tests, as shares of a Hall tensor's largest component (or of 0.5e-10 m³/C, if that is more), for assumed scattering: in the main method, finer meshes and sheets moved about 4,000 metals' tensors at 0 K by a median 0.3%, about one in 100 by over 10%, and the worst by 56%. Our own sum over the triangles stands in for the orbits where the usual sheets failed, where ρλ differs over tenfold between directions, or where the tensors at 0 and 295 K lie very far apart. In PBEsol, VASP with BoltzTraP2 repeated 131 cells of up to 8 atoms within a median 2.5% for equal paths and 5% for equal times, though a tenth were over about 20% off, and the worst 73%. The finer settings moved the mean transverse magnetoresistance at 100 T nm by a median 0.3% of itself and up to 20%, where it's over 0.001%. HSE06's k-mesh is twice as coarse as the others', and neither it nor the phonons' meshes were tested.", "lab_check": "Our Hall coefficients missed their lab check, which was fixed beforehand for equal paths. In 15 nonmagnetic compounds at room temperature, two of them silicides and none an aluminide, the main method's differed from the measured ones by a median 59%, with one sign wrong, and 5 of 14 elements' signs were wrong too. For equal times the compounds' differed by 57%, with no sign wrong. With the phonons' own scattering they differed by 39%, with no sign wrong, in the 14 that gave a value. Most of the measurements are of films or were read off figures, and three doubtful ones were left out. Other studies of three of our worst misses, which we looked for only afterwards, differ from those used by up to tenfold and lie nearer to ours, so these figures may overstate our errors up to twofold.", "series": ["The Hf–Ni system: Hall coefficients", "Crystals in Cmcm with 2 Ni and 2 X in the primitive cell: Hall coefficients", "Crystals in Cmcm with 2 Hf and 2 X in the primitive cell: Hall coefficients"], "doubts": ["Some of these results are doubtful; see the notes after them."], "with_the_phonons'_scattering": {"method": "The linearised Boltzmann equation was solved at 295 K, at each functional's own 0 K lattice and without spin–orbit coupling, with harmonic phonons and their couplings from density-functional perturbation theory. It leaves out thermal expansion, anharmonicity, defects and all other scattering. The mean free path is ρλ over the resistivity, averaged over three axes.", "doubts": ["Some of these results are doubtful; see the notes after them."], "by_method": {"r²SCAN": {"Hall_coefficient_1e-10_m3_C": {"field along a": -6.39, "field along b": -2.73, "field along c": -3.48, "mean": -4.2}, "resistivity_uohm_cm": {"along a": 21.3, "along b": 29.7, "along c": 28.6, "mean": 25.9}, "mean_free_path_nm": 5.52, "Hall_mobility_cm2_V_s": 16.0, "cell_lengths_A": [3.213, 9.829, 4.049]}, "PBEsol": {"Hall_coefficient_1e-10_m3_C": {"field along a": -4.53, "field along b": -2.47, "field along c": -2.42, "mean": -3.14}, "resistivity_uohm_cm": {"along a": 24.6, "along b": 27.5, "along c": 29.5, "mean": 27.0}, "mean_free_path_nm": 5.03, "Hall_mobility_cm2_V_s": 12.0, "cell_lengths_A": [3.214, 9.719, 4.027]}, "RPBE": {"Hall_coefficient_1e-10_m3_C": {"field along a": -4.96, "field along b": -2.6, "field along c": -2.55, "mean": -3.37}, "resistivity_uohm_cm": {"along a": 27.6, "along b": 33.4, "along c": 33.4, "mean": 31.2}, "mean_free_path_nm": 4.35, "Hall_mobility_cm2_V_s": 11.0, "cell_lengths_A": [3.283, 9.911, 4.124]}}, "the_resistivity's_lab_check": "This method missed its lab check. At room temperature the main method differed from the measured phonon-limited resistivities of 10 compounds by a factor of 1.6 on average (7 too low). Studies of one compound can differ by 70%. It differed from 16 less certain values, most of which include defects' resistance, by a factor of 1.9 on average (15 too low).", "notes_on_the_results": {"doubts": ["In r²SCAN, PBEsol and RPBE the program warned that its phonons hadn't converged with their meshes."]}}, "Hall_coefficient_at_295_K_for_assumed_scattering_1e-10_m3_C": {"r²SCAN": {"equal_mean_free_paths": {"field along a": -0.715, "field along b": 0.859, "field along c": -1.15, "mean": -0.334}, "equal_relaxation_times": {"field along a": -4.98, "field along b": -0.504, "field along c": -2.67, "mean": -2.72}}, "PBEsol": {"equal_mean_free_paths": {"field along a": -0.541, "field along b": 0.566, "field along c": -1.2, "mean": -0.39}, "equal_relaxation_times": {"field along a": -4.16, "field along b": -0.451, "field along c": -2.37, "mean": -2.33}}, "LAK": {"equal_mean_free_paths": {"field along a": 0.434, "field along b": 0.898, "field along c": -0.699, "mean": 0.211}, "equal_relaxation_times": {"field along a": -5.2, "field along b": -0.572, "field along c": -2.16, "mean": -2.64}}, "HSE06": {"equal_mean_free_paths": {"field along a": -0.46, "field along b": 0.609, "field along c": -1.56, "mean": -0.47}, "equal_relaxation_times": {"field along a": -5.94, "field along b": -0.96, "field along c": -3.67, "mean": -3.52}}, "r²SCAN with spin–orbit coupling": {"equal_mean_free_paths": {"field along a": -0.341, "field along b": 0.879, "field along c": -1.21, "mean": -0.223}, "equal_relaxation_times": {"field along a": -3.76, "field along b": 0.288, "field along c": -2.84, "mean": -2.11}}}, "its_mean_for_equal_paths": {"sign": "The methods disagree on its sign.", "range_across_methods_1e-10_m3_C": 0.681, "as_percent_of_their_mean_size": 210.0, "equal_times_give_the_opposite_sign_in": ["LAK"]}, "from_that_mean": {"r²SCAN": {"sign": "as of electrons", "Hall_density_1e22_per_cm3": 18.7, "Hall_density_per_atom": 2.99, "Hall_mobility_for_each_nm_of_path_cm2_V_s": 0.234}, "PBEsol": {"sign": "as of electrons", "Hall_density_1e22_per_cm3": 16.0, "Hall_density_per_atom": 2.56, "Hall_mobility_for_each_nm_of_path_cm2_V_s": 0.278}, "HSE06": {"sign": "as of electrons", "Hall_density_1e22_per_cm3": 13.3, "Hall_density_per_atom": 2.12, "Hall_mobility_for_each_nm_of_path_cm2_V_s": 0.312}, "r²SCAN with spin–orbit coupling": {"sign": "as of electrons", "Hall_density_1e22_per_cm3": 28.0, "Hall_density_per_atom": 4.47, "Hall_mobility_for_each_nm_of_path_cm2_V_s": 0.154}}, "by_band_in_r²SCAN_for_equal_paths": {"about": "The bands near the Fermi level, upwards in energy, but for those with next to no part. Two that a screw axis sticks together on a face of the zone count as one.", "bands": [{"percent_of_the_conductivity": 42.5, "part_of_the_mean_Hall_coefficient_1e-10_m3_C": 1.27}, {"percent_of_the_conductivity": 57.5, "part_of_the_mean_Hall_coefficient_1e-10_m3_C": -1.6}]}, "magnetoresistance": {"about": "The rise of the resistivity in a field, in % and to no finer than 0.001, for equal paths. It depends only on the field times the path. A mean is over fields and currents along x, y and z. These values have no lab check.", "transverse_mean": {"r²SCAN": {"100 T nm": 0.96, "1000 T nm": 34.0}, "PBEsol": {"100 T nm": 0.99, "1000 T nm": 34.0}, "LAK": {"100 T nm": 1.0, "1000 T nm": 35.0}, "HSE06": {"100 T nm": 0.93, "1000 T nm": 33.0}, "r²SCAN with spin–orbit coupling": {"100 T nm": 0.95, "1000 T nm": 33.0}}, "longitudinal_mean": {"r²SCAN": {"100 T nm": 0.54, "1000 T nm": 17.0}, "PBEsol": {"100 T nm": 0.57, "1000 T nm": 17.0}, "LAK": {"100 T nm": 0.57, "1000 T nm": 17.0}, "HSE06": {"100 T nm": 0.5, "1000 T nm": 16.0}, "r²SCAN with spin–orbit coupling": {"100 T nm": 0.52, "1000 T nm": 17.0}}, "in_r²SCAN_at_100_T_nm": {"field along x": {"current along x": 0.31, "current along y": 0.93, "current along z": 0.97}, "field along y": {"current along x": 0.79, "current along y": 0.64, "current along z": 0.99}, "field along z": {"current along x": 0.71, "current along y": 1.4, "current along z": 0.67}}}, "Fermi_surface": {"r²SCAN": {"rho_lambda_1e-16_ohm_m2": {"along a": 11.7, "along b": 14.7, "along c": 17.6, "mean": 14.2}, "mean_speed_1e5_m_s": 4.38, "ballistic_conductance_1e15_S_m2": {"(001)": 0.435, "(100)": 0.579, "(010)": 0.516, "(110)": 0.576, "(101)": 0.569, "(011)": 0.455, "(111)": 0.56}}, "PBEsol": {"rho_lambda_1e-16_ohm_m2": {"along a": 12.1, "along b": 13.8, "along c": 17.1, "mean": 14.0}, "mean_speed_1e5_m_s": 4.16, "ballistic_conductance_1e15_S_m2": {"(001)": 0.45, "(100)": 0.569, "(010)": 0.541, "(110)": 0.571, "(101)": 0.569, "(011)": 0.468, "(111)": 0.56}}, "LAK": {"rho_lambda_1e-16_ohm_m2": {"along a": 11.2, "along b": 14.8, "along c": 17.0, "mean": 13.9}, "mean_speed_1e5_m_s": 4.27, "ballistic_conductance_1e15_S_m2": {"(001)": 0.443, "(100)": 0.6, "(010)": 0.514, "(110)": 0.594, "(101)": 0.587, "(011)": 0.466, "(111)": 0.578}}, "HSE06": {"rho_lambda_1e-16_ohm_m2": {"along a": 12.3, "along b": 15.7, "along c": 18.6, "mean": 15.1}, "mean_speed_1e5_m_s": 5.18, "ballistic_conductance_1e15_S_m2": {"(001)": 0.409, "(100)": 0.555, "(010)": 0.483, "(110)": 0.546, "(101)": 0.536, "(011)": 0.431, "(111)": 0.529}}, "r²SCAN with spin–orbit coupling": {"rho_lambda_1e-16_ohm_m2": {"along a": 11.5, "along b": 15.5, "along c": 17.9, "mean": 14.5}, "mean_speed_1e5_m_s": 4.14, "ballistic_conductance_1e15_S_m2": {"(001)": 0.428, "(100)": 0.581, "(010)": 0.497, "(110)": 0.576, "(101)": 0.567, "(011)": 0.446, "(111)": 0.557}}}, "at_0_K": {"Hall_coefficient_1e-10_m3_C": {"r²SCAN": {"equal_mean_free_paths": {"field along a": -0.984, "field along b": 0.983, "field along c": -1.23, "mean": -0.409}, "equal_relaxation_times": {"field along a": -5.07, "field along b": -0.512, "field along c": -2.94, "mean": -2.84}}}, "largest_change_of_a_component_with_finer_meshes_and_sheets_in_r²SCAN": {"equal_mean_free_paths": {"1e-10_m3_C": 0.003, "percent_of_the_largest_component": 0.2}, "equal_relaxation_times": {"1e-10_m3_C": 0.01, "percent_of_the_largest_component": 0.2}}}, "copper_calculated_likewise": {"Hall_coefficient_at_295_K_1e-10_m3_C": {"with_the_phonons'_scattering": {"r²SCAN": -0.399, "PBEsol": -0.389, "RPBE": -0.477}, "equal_mean_free_paths": {"r²SCAN": -0.357, "PBEsol": -0.358, "LAK": -0.35, "HSE06": -0.375}, "equal_relaxation_times": {"r²SCAN": -0.452, "PBEsol": -0.453, "LAK": -0.444, "HSE06": -0.472}}, "transverse_magnetoresistance_at_100_T_nm_percent": {"r²SCAN": 0.027, "PBEsol": 0.027, "LAK": 0.027, "HSE06": 0.028}}, "structure_in_r²SCAN": {"conventional_cell": {"lengths_A": [3.213, 9.8285, 4.0489], "angles_deg": [90.0, 90.0, 90.0]}, "primitive_vectors_A": [[1.6065, -4.9143, 0.0], [1.6065, 4.9143, 0.0], [0.0, 0.0, 4.0489]], "fractional_sites": [["Hf", 0.8605, 0.1395, 0.25], ["Hf", 0.1395, 0.8605, 0.75], ["Ni", 0.5836, 0.4164, 0.25], ["Ni", 0.4164, 0.5836, 0.75]]}, "notes_on_the_results": {"doubts": ["In HSE06 the program warned of a possible lower state, with a gap or unpaired spins, though true metals can get that warning too. None was searched for.", "For a field along at least one axis, the Hall coefficient's sign depends on the scattering.", "In r²SCAN its bands' parts of the mean Hall coefficient for equal paths nearly cancel, so unequal scattering could change even its sign."]}, "run_times": ["r²SCAN relaxation of the crystal, with a search for lower electronic states, in our DFT code (4 atoms): 123 s on 32 vCPUs (AMD EPYC).", "r²SCAN Fermi sheets at 295 K, with their orbits in a magnetic field, in our DFT code (4 atoms): 150 s on 16 vCPUs (Intel Xeon).", "r²SCAN Fermi sheets at 0 K, with their orbits in a magnetic field, in our DFT code, 2 runs (4 atoms): 13 to 68 s each on 16 vCPUs (AMD EPYC 9R45, Intel Xeon).", "PBEsol Fermi sheets at 295 K, with their orbits in a magnetic field, in our DFT code (4 atoms): 189 s on 16 vCPUs (Intel Xeon).", "LAK Fermi sheets at 295 K, with their orbits in a magnetic field, in our DFT code (4 atoms): 44 s on 16 vCPUs (AMD EPYC 9R45).", "HSE06 Fermi sheets at 295 K, with their orbits in a magnetic field, in our DFT code (4 atoms): 113 s on 16 vCPUs (Intel Xeon).", "r²SCAN with spin–orbit coupling Fermi sheets at 295 K, with their orbits in a magnetic field, in our DFT code (4 atoms): 246 s on 16 vCPUs (Intel Xeon).", "r²SCAN phonons and their Hall coefficient, in our DFT code (4 atoms): 2,903 s on 32 vCPUs (Intel Xeon).", "PBEsol relaxation of the crystal, with a search for lower electronic states, in our DFT code (4 atoms): 77 s on 32 vCPUs (AMD EPYC).", "PBEsol phonons and their Hall coefficient, in our DFT code (4 atoms): 1,242 s on 32 vCPUs (AMD EPYC).", "RPBE relaxation of the crystal, with a search for lower electronic states, in our DFT code (4 atoms): 81 s on 32 vCPUs (AMD EPYC).", "RPBE phonons and their Hall coefficient, in our DFT code (4 atoms): 959 s on 32 vCPUs (AMD EPYC)."]}